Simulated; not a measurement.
{"formula": "Ca2FeAl2HSi4BO16", "space_group": "P-1", "property": "electric field gradients and quadrupole couplings", "method": {"name": "r²SCAN+U (U = 2.5 eV on Fe)", "program": "dft", "known_error": "In our tests on 74 crystals, none a known magnet or with a U, 83 quadrupole couplings lay typically 10% from the measured ones, but small ones can be far off, and in four salts with nearly degenerate d orbitals Fe's Mössbauer splittings were mostly 1.6 to 3 times too large."}, "notes": ["The gradients are for atoms at rest. Vzz is the tensor's principal value of largest size. A coupling is the size of eQVzz/h, for the isotope's tabulated quadrupole moment Q (Stone, IAEA, INDC(NDS)-0833, 2021). A site's number counts its element's sites in the structure's order.", "The gradients are those of the magnetic state, whose order, uneven filling of the orbitals or slight distortion can give a site a gradient or an asymmetry that the structure's symmetry forbids. Where it makes a site's atoms differ, the largest is given. An NQR line leaves out the hyperfine field of that order, which would split it.", "Our tests had no ²H. Where water or a CH₃, NH₃ or NH₄ group turns, a measured coupling is an average, and can be far smaller.", "The remaining notes are on the crystal's structure and ground state.", "In our tests on oxides, the gap in r²SCAN with a U missed measured ones by 0.5 eV on average, and was about as often too wide as too narrow.", "r²SCAN+U can choose the wrong magnetic order, or give one to a crystal that really has none."], "caution": "Some of these results are doubtful; see the notes after them.", "structure": {"cell": {"a": 7.13, "b": 8.982, "c": 9.213, "alpha": 88.33, "beta": 77.4, "gamma": 81.71}, "sites": [["Ca", "2i", 0.185, 0.4178, 0.0991], ["Ca", "2i", 0.2505, 0.8937, 0.6525], ["Fe", "2i", 0.2328, 0.611, 0.4102], ["Al", "2i", 0.0529, 0.2461, 0.8008], ["Al", "2i", 0.3518, 0.0783, 0.9354], ["H", "2i", 0.0089, 0.8769, 0.9578], ["Si", "2i", 0.2075, 0.2659, 0.4503], ["Si", "2i", 0.2188, 0.9774, 0.2749], ["Si", "2i", 0.3042, 0.5103, 0.7438], ["Si", "2i", 0.3588, 0.7302, 0.9802], ["B", "2i", 0.4622, 0.2111, 0.6337], ["O", "2i", 0.0219, 0.9343, 0.2423], ["O", "2i", 0.0508, 0.3108, 0.6041], ["O", "2i", 0.0964, 0.1779, 0.9948], ["O", "2i", 0.1257, 0.4334, 0.8438], ["O", "2i", 0.1308, 0.131, 0.3723], ["O", "2i", 0.2047, 0.677, 0.1232], ["O", "2i", 0.227, 0.4036, 0.3384], ["O", "2i", 0.2365, 0.6382, 0.6332], ["O", "2i", 0.2788, 0.884, 0.8996], ["O", "2i", 0.3246, 0.1458, 0.7456], ["O", "2i", 0.3284, 0.8598, 0.3817], ["O", "2i", 0.3804, 0.0051, 0.1275], ["O", "2i", 0.401, 0.586, 0.8648], ["O", "2i", 0.4168, 0.1887, 0.4869], ["O", "2i", 0.4365, 0.255, 0.9804], ["O", "2i", 0.4682, 0.3746, 0.657]], "relaxed_in": "r²SCAN+U (U = 2.5 eV on Fe)", "starting_structure": "a calculated one from the Materials Project"}, "values": {"sites": {"Ca1": {"Vzz_1e21_V_per_m2": 5.21, "asymmetry": 0.77, "isotope": "43Ca", "quadrupole_coupling_size_MHz": 5.14, "highest_NQR_line_MHz": 1.03}, "Ca2": {"Vzz_1e21_V_per_m2": -4.43, "asymmetry": 0.29, "isotope": "43Ca", "quadrupole_coupling_size_MHz": 4.38, "highest_NQR_line_MHz": 0.93}, "Fe": {"Vzz_1e21_V_per_m2": 16.8, "asymmetry": 0.31}, "Al1": {"Vzz_1e21_V_per_m2": -0.67, "asymmetry": 0.76, "Vzz_axis": "towards a neighbouring O", "isotope": "27Al", "quadrupole_coupling_size_MHz": 2.37, "highest_NQR_line_MHz": 0.653}, "Al2": {"Vzz_1e21_V_per_m2": -0.29, "asymmetry": 0.85, "Vzz_axis": "towards a neighbouring O", "isotope": "27Al", "quadrupole_coupling_size_MHz": 1.04, "highest_NQR_line_MHz": 0.281}, "H": {"Vzz_1e21_V_per_m2": 3.71, "asymmetry": 0.01, "isotope": "2H", "quadrupole_coupling_size_MHz": 0.256, "highest_NQR_line_MHz": 0.193}, "Si1": {"Vzz_1e21_V_per_m2": -2.92, "asymmetry": 0.64}, "Si2": {"Vzz_1e21_V_per_m2": -2.63, "asymmetry": 0.69}, "Si3": {"Vzz_1e21_V_per_m2": -2.86, "asymmetry": 0.14}, "Si4": {"Vzz_1e21_V_per_m2": 2.61, "asymmetry": 0.53}, "B": {"Vzz_1e21_V_per_m2": -0.58, "asymmetry": 0.73, "isotope": "11B", "quadrupole_coupling_size_MHz": 0.567, "highest_NQR_line_MHz": 0.308}, "O1": {"Vzz_1e21_V_per_m2": 5.83, "asymmetry": 0.25, "isotope": "17O", "quadrupole_coupling_size_MHz": 3.61, "highest_NQR_line_MHz": 1.07}, "O2": {"Vzz_1e21_V_per_m2": -6.33, "asymmetry": 0.68, "isotope": "17O", "quadrupole_coupling_size_MHz": 3.92, "highest_NQR_line_MHz": 1.09}, "O3": {"Vzz_1e21_V_per_m2": 10.2, "asymmetry": 0.24, "isotope": "17O", "quadrupole_coupling_size_MHz": 6.34, "highest_NQR_line_MHz": 1.88}, "O4": {"Vzz_1e21_V_per_m2": 5.01, "asymmetry": 0.83, "isotope": "17O", "quadrupole_coupling_size_MHz": 3.1, "highest_NQR_line_MHz": 0.843}, "O5": {"Vzz_1e21_V_per_m2": 7.28, "asymmetry": 0.33, "isotope": "17O", "quadrupole_coupling_size_MHz": 4.5, "highest_NQR_line_MHz": 1.32}, "O6": {"Vzz_1e21_V_per_m2": 5.75, "asymmetry": 0.42, "isotope": "17O", "quadrupole_coupling_size_MHz": 3.56, "highest_NQR_line_MHz": 1.03}, "O7": {"Vzz_1e21_V_per_m2": 4.57, "asymmetry": 0.85, "isotope": "17O", "quadrupole_coupling_size_MHz": 2.83, "highest_NQR_line_MHz": 0.766}, "O8": {"Vzz_1e21_V_per_m2": 5.08, "asymmetry": 0.64, "isotope": "17O", "quadrupole_coupling_size_MHz": 3.15, "highest_NQR_line_MHz": 0.883}, "O9": {"Vzz_1e21_V_per_m2": 5.69, "asymmetry": 0.4, "isotope": "17O", "quadrupole_coupling_size_MHz": 3.52, "highest_NQR_line_MHz": 1.03}, "O10": {"Vzz_1e21_V_per_m2": 6.85, "asymmetry": 0.78, "isotope": "17O", "quadrupole_coupling_size_MHz": 4.24, "highest_NQR_line_MHz": 1.16}, "O11": {"Vzz_1e21_V_per_m2": 8.52, "asymmetry": 0.46, "isotope": "17O", "quadrupole_coupling_size_MHz": 5.28, "highest_NQR_line_MHz": 1.52}, "O12": {"Vzz_1e21_V_per_m2": 6.67, "asymmetry": 0.82, "isotope": "17O", "quadrupole_coupling_size_MHz": 4.13, "highest_NQR_line_MHz": 1.12}, "O13": {"Vzz_1e21_V_per_m2": 8.2, "asymmetry": 0.36, "isotope": "17O", "quadrupole_coupling_size_MHz": 5.07, "highest_NQR_line_MHz": 1.49}, "O14": {"Vzz_1e21_V_per_m2": 7.98, "asymmetry": 0.88, "isotope": "17O", "quadrupole_coupling_size_MHz": 4.94, "highest_NQR_line_MHz": 1.33}, "O15": {"Vzz_1e21_V_per_m2": 5.8, "asymmetry": 0.44, "isotope": "17O", "quadrupole_coupling_size_MHz": 3.59, "highest_NQR_line_MHz": 1.04}, "O16": {"Vzz_1e21_V_per_m2": 8.7, "asymmetry": 0.97, "isotope": "17O", "quadrupole_coupling_size_MHz": 5.38, "highest_NQR_line_MHz": 1.43}}}, "ground_state": {"method": "r²SCAN+U", "program": "dft", "energy_above_hull_meV_per_atom": 0, "magnetic_order": "ferromagnetic", "kind_of_order_is_decided_in_this_method": false}, "notes_on_the_results": {"notes": ["By Löwdin's projections, Al1's p orbital along the axis of Vzz holds 0.43 electrons, and the two across it 0.42 each on average; Al2's p orbital along the axis of Vzz holds 0.43 electrons, and the two across it 0.41 each on average. These counts move charge from anions to cations, so they compare only between sites with like neighbours, and to about 0.03 electron. In our tests an imbalance of under 0.2 electron followed the gradient poorly.", "Where the asymmetry is near 1, Vzz's sign and axis say little.", "The remaining notes are on the crystal's structure and ground state.", "The magnetic order is undecided, since the lowest states are too close to rank with confidence.", "The gap depends on the order: in r²SCAN+U and on the same k-points, another state, with opposed spins and no net moment, has a gap that is 0.05 eV wider.", "The electrons with a U may settle in several states, and this is the lowest that a search found in this cell."]}, "run_times": {"this_property": ["r²SCAN+U single point with electric field gradients (54 atoms, 72 k-points, spin-polarised): 2.4 min on 16 vCPUs (AMD EPYC).", "r²SCAN+U single point (54 atoms, 72 k-points, spin-polarised): 2.9 min on 16 vCPUs (AMD EPYC).", "Together these used 85 vCPU-minutes."]}}